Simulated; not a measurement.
{"formula": "Cu2(HF)2(HF2)F2", "space_group": "C2/c", "property": "orbital make-up of the electronic states", "method": {"name": "r²SCAN+U (U = 3 eV on Cu), with Löwdin's projections of the states", "program": "our DFT code", "known_error": "In our tests on eleven compounds of Cr to Ni, VASP's U, which acts on other orbitals than our DFT code's, gave the d states 1 to 9 points more of the valence edge, in one made the lowest empty state another band's, and moved the d states' centre up by up to 0.4 eV and the anion's p down by up to 0.6 in the five where those were compared, while another choice of orbitals often changes a share by 10 to 60% of itself."}, "notes": ["Our DFT code projects the states on free atoms' orbitals, made orthogonal by Löwdin's method, and our own script averages over energy, so counts and shares are approximate.", "A shell's centre is the mean energy of the middle 80% of its filled states, over all its element's atoms, and its marks are the means around their 10% and 90% points. Its count includes its share of the bonds, so a formally empty shell has one too.", "Energies are from the valence-band top, and states are counted down to −12 eV. A shell may have gaps between its marks, so its centre is a mean and needn't be a level. Weight in a distant band can pull a mark far out, and the centre too.", "The U lowers the filled states of the shell that it acts on and raises the empty ones, so these figures depend on its size.", "The shares of the highest filled and the lowest empty state are means over any states that are degenerate with them. Those within 0.3 eV can differ, since a flatter band nearby can outweigh that state.", "The rest of the states lies in shells that aren't named, such as most elements' outer s, or in no orbital, as between the atoms. Most metals' empty p shells aren't projected on, so their neighbours' counts and shares take in part of that weight.", "The remaining notes are on the crystal's structure and ground state.", "In our tests on five chlorides and bromides, the gap in r²SCAN with a U was up to 1.5 eV too narrow. We have tested no fluoride, whose gap may be several eV too narrow.", "r²SCAN+U can choose the wrong magnetic order, or give one to a crystal that really has none."], "caution": "Some of these results are doubtful; see the notes after them.", "structure": {"cell": {"a": 9.904, "b": 5.72, "c": 10.063, "beta": 116.7}, "sites": [["Cu", "8f", 0.0772, 0.2465, 0.0031], ["H", "4e", 0, 0.478, 0.25], ["H", "8f", 0.1679, 0.0796, 0.7599], ["F", "8f", 0.0035, 0.4796, 0.3643], ["F", "8f", 0.1102, 0.0479, 0.6233], ["F", "8f", 0.2113, 0.1116, 0.8747]], "relaxed_in": "r²SCAN+U (U = 3 eV on Cu)", "starting_structure": "a calculated one from the Alexandria database"}, "values": {"filled_shells": {"Cu 3d": {"electrons_per_atom": 9.5, "centre_eV": -2.84, "lower_mark_eV": -5.2, "upper_mark_eV": -1.7}, "H 1s": {"electrons_per_atom": 0.3, "centre_eV": -9.88, "lower_mark_eV": -10.3, "upper_mark_eV": -8.6}, "F 2p": {"electrons_per_atom": 5.7, "centre_eV": -6.16, "lower_mark_eV": -9.2, "upper_mark_eV": -4.4}}, "shares_within_0.3_eV_of_the_valence_band_top_percent": {"Cu 3d": 87, "F 2p": 10, "the rest": 3}, "shares_within_0.3_eV_of_the_conduction_band_bottom_percent": {"Cu 3d": 83, "F 2p": 15, "the rest": 1}, "shares_of_the_highest_filled_state_percent": {"Cu 3d": 86, "F 2p": 11, "the rest": 2}, "shares_of_the_lowest_empty_state_percent": {"Cu 3d": 84, "F 2p": 14, "the rest": 2}, "other_spins_edge_below_the_valence_band_top_eV": 2.1, "other_spins_edge_above_the_conduction_band_bottom_eV": 2.11, "top_and_bottom_have_opposite_spins": false}, "ground_state": {"method": "r²SCAN+U", "program": "our DFT code", "energy_above_hull_meV_per_atom": 66, "magnetic_order": "ferromagnetic", "kind_of_order_is_decided_in_this_method": false}, "notes_on_the_results": {"notes": ["What a shell has below the lowest energy that is counted, as in the 2s bands of N, O and F, is left out, so its count can be short. That limit may run through a band here, so the marks and centres of H 1s may depend on it.", "The remaining notes are on the crystal's structure and ground state.", "The lowest calculated mixture of competing phases rests on the fitted energy of Cu, with which that metal's compounds are usually off by 0.1 eV for each of its atoms, and seldom by over 0.3. Alloys and other metal-rich compounds of Cu are left out in r²SCAN+U, and one of them might lower the mixture.", "The magnetic order is undecided, since the lowest states are too close to rank with confidence.", "The electrons with a U may settle in several states, and this is the lowest that a search found in this cell."]}, "run_times": {"this_property": ["Our DFT code, r²SCAN+U single point with density of states (22 atoms, 6×6×6 k-mesh, 12×12×12 k-mesh for the density of states, spin-polarised): 4.6 min on 16 vCPUs (Intel Xeon)."]}}